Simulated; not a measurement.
{"formula": "Ca3Zn4Sn2", "space_group": "C2/m", "property": "optical response and colour of a metal", "method": {"name": "r²SCAN", "program": "dft", "known_error": "In our tests on 21 metals, its reflectance near 633 nm missed the measured one by 4 percentage points in the median, but by 19 to 28 in copper, TiN and AuAl₂, and in an earlier test by 38 in VN."}, "notes": ["The spectrum is that of independent particles, without local fields or spin–orbit coupling. The free electrons' damping isn't calculated, but taken as 0.1 eV. The transitions between bands are smeared by 0.1 eV, and their lifetimes, which would smooth peaks and dips, are left out.", "A reflectance is a flat surface's at normal incidence, and the colour is that of its mirror reflection in daylight. They and ε are means over polarisations. The film is free-standing and has that mean ε, and the sunlight is AM1.5G. The sphere is far smaller than the wavelength, and a value for a range is a mean over photon energy.", "The lowest plasmon is taken as the first energy at which ε₁ rises through zero with an ε₂ under 2, or under 5 if that zero is sharp. The strongest peak of energy loss can lie far higher. Over 8 eV ε₁ often grazes zero, so the plasmon can be many eV wide, and another zero could have counted. Its energy hasn't been tested against measurement."], "values": {"unscreened_plasma_energy_of_free_electrons_eV": 3.51, "least_unscreened_plasma_energy_over_polarisations_eV": 2.72, "polarisation_of_plasmon_and_onset": "in the direction in which the crystal conducts best", "lowest_plasmon_eV": 12.44, "interband_onset_eV": null, "reflectance_percent": {"450 nm": 55, "550 nm": 63, "633 nm": 67, "650 nm": 67}, "permittivity_at_633_nm": {"ε1": -5.6, "ε2": 26}, "interband_ε2": {"0.5 eV": 16, "0.75 eV": 24, "1 eV": 23, "1.25 eV": 29, "1.5 eV": 27, "2 eV": 24, "3 eV": 9.2, "5 eV": 5.5}, "plasmonic_quality_−ε1/ε2_at_633_nm": 0.22, "colour_CIELAB": {"L*": 83, "a*": 0, "b*": 8, "C*": 8}, "sunlight_absorbed_by_an_opaque_piece_percent": 41, "daylight_through_a_10_nm_film_percent": 23, "width_of_hyperbolic_range_eV": 0.0, "absorption_of_a_small_sphere_in_water_um2_per_um3": {"400 to 700 nm": 21, "700 to 1350 nm": 3.3}, "mean_interband_ε2_from_800_to_2500_nm": 25}, "structure": {"cell": {"a": 10.983, "b": 4.55, "c": 8.903, "beta": 110.42}, "sites": [["Ca", "2a", 0, 0, 0], ["Ca", "4i", 0.3336, 0, 0.33], ["Zn", "4i", 0.0605, 0, 0.4052], ["Zn", "4i", 0.2816, 0, 0.9611], ["Sn", "4i", 0.39, 0, 0.7261]], "relaxed_in": "r²SCAN", "starting_structure": "a calculated one from the Alexandria database"}, "ground_state": {"method": "r²SCAN", "program": "dft", "energy_above_hull_meV_per_atom": 27, "magnetic_order": "none"}, "notes_on_the_results": {"notes": ["The free electrons' plasma energy is 3.51 eV (4.1 nearly perpendicular to the bc plane, 3.5 along b and 2.7 at 3° from c). The plasmon is given for light polarised in the direction in which the crystal conducts best. That polarisation's ε₁ first rises through zero at 0.63 eV, but with an ε₂ of 38 that is too damped to count as a plasmon. The lowest zero that is sharp, or has little loss, is the plasmon at 12.44 eV.", "Up to 8 eV, the mean ε₂ of the transitions between bands has a local peak of 30 at 1.2 eV. For light polarised in the direction in which the crystal conducts best, the ε₂ of the transitions between bands is already over 1 at 0.3 eV, the lowest energy that is looked at, so no onset is given. A clear window, in which it stays under 1 just above the plasmon, is looked for only where the plasmon lies under 5 eV.", "At 633 nm, by axis, ε is −14 + 10i at 52° from a, −4.3 + 38i at 31° from c and 1.4 + 30i along b. Depending on the polarisation, the reflectance runs from 59 to 75%, a contrast of 16 points.", "The absorption of a small sphere of it in water has no strong, clear peak between 0.5 and 5 eV, but rises to 81 μm² per μm³ by 5 eV. The sphere's plasmon needs ε₁ near −3.5 and a small ε₂.", "From 1.19 eV to 2.00 eV, ε₁ is negative for one polarisation and positive for another, and that is the widest of several such stretches. But to count as hyperbolic it has to be larger in size than ε₂ in both, and no such range is 0.05 eV wide. Within that stretch it comes nearest at 1.56 eV, where ε is −25 + 28i at 47° from a and 25 + 28i at 27° from c."]}, "run_times": {"this_property": ["r²SCAN single point with independent-particle optics (9 atoms, 288 k-points, 128 bands, k·p interpolation between the k-points): 2.7 min on 4 vCPUs (AMD EPYC)."]}}